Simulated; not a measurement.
{"formula": "NaVO(AsO4)", "space_group": "P2_1/c", "property": "Bader charges", "method": {"name": "r²SCAN+U (U = 1 eV on V), with Bader's analysis of the density", "program": "our DFT code", "known_error": "In our tests on over 100 crystals, our DFT code's and VASP's mean charges of an element differed by 0.01 e in the median, and by about 0.3 e at most, in perchlorates, where our DFT code's match a calculation with all the electrons."}, "notes": ["Sites are numbered by element in the order of the structure's list, and are given only where an element's atoms differ by 0.05 e or more.", "A Bader charge is not an oxidation state: in a salt it's usually smaller, and in an alloy it also counts how the atoms share the space.", "Our own script averages the atoms' charges, and gives any maximum of the density on a bond between two like atoms of a non-metal or metalloid to those atoms.", "The remaining notes are on the crystal's structure and ground state.", "r²SCAN+U can choose the wrong magnetic order, or give one to a crystal that really has none.", "A U can give moments to a compound with one d electron that really has none, as it does the metal SrVO₃, and VO₂, whose ions really pair."], "structure": {"cell": {"a": 6.66, "b": 8.72, "c": 7.157, "beta": 114.79}, "sites": [["Na", "4e", 0.2406, 0.081, 0.2244], ["V", "4e", 0.2568, 0.7385, 0.9756], ["As", "4e", 0.2487, 0.0642, 0.7472], ["O", "4e", 0.0509, 0.176, 0.5746], ["O", "4e", 0.1501, 0.5449, 0.3864], ["O", "4e", 0.2475, 0.6863, 0.7506], ["O", "4e", 0.3692, 0.543, 0.1256], ["O", "4e", 0.4309, 0.1911, 0.9075]], "relaxed_in": "r²SCAN+U (U = 1 eV on V)", "starting_structure": "a calculated one from the Materials Project"}, "values": {"mean_charges_e": {"Na": 0.9, "V": 2.23, "As": 2.85, "O": -1.19}, "charges_of_unlike_sites_e": {"O1": -1.25, "O2": -1.24, "O3": -0.99, "O4": -1.23, "O5": -1.26}, "mean_basin_volumes_Å3": {"Na": 8.3, "V": 7.1, "As": 7.5, "O": 14.3}}, "ground_state": {"method": "r²SCAN+U", "program": "our DFT code", "energy_above_hull_meV_per_atom": 0, "magnetic_order": "antiferromagnetic"}, "run_times": {"this_property": ["Our DFT code, r²SCAN+U single point with Bader charges (32 atoms, 120 k-points, spin-polarised): 1.8 min on 16 vCPUs (AMD EPYC)."]}}